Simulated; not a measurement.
{"formula": "NaLi3Pa2Se6", "space_group": "C2/m", "property": "electric field gradients and quadrupole couplings", "method": {"name": "r²SCAN", "program": "dft", "known_error": "In our tests on 74 crystals, none a known magnet or with a U, 83 quadrupole couplings lay typically 10% from the measured ones, but small ones can be far off, and in four salts with nearly degenerate d orbitals Fe's Mössbauer splittings were mostly 1.6 to 3 times too large."}, "notes": ["The gradients are for atoms at rest. Vzz is the tensor's principal value of largest size. A coupling is the size of eQVzz/h, for the isotope's tabulated quadrupole moment Q (Stone, IAEA, INDC(NDS)-0833, 2021). A site's number counts its element's sites in the structure's order.", "Spin–orbit coupling is left out, which can move the gradients at and beside Pa. In our tests it moved some heavy elements' by next to nothing, and Bi's in Bi₂Se₃ by over half.", "The gradients are those of the magnetic state, whose order, uneven filling of the orbitals or slight distortion can give a site a gradient or an asymmetry that the structure's symmetry forbids. Where it makes a site's atoms differ, the largest is given. An NQR line leaves out the hyperfine field of that order, which would split it.", "The remaining notes are on the crystal's structure and ground state.", "Few compounds of Pa have been made, so a missing competing phase is likelier than usual.", "A partly filled 5f shell has several states in r²SCAN, and a calculation can end in one that is up to 0.1 eV per atom above the lowest, with another gap and another ranking of the magnetic orders.", "r²SCAN puts the filled 5f levels of protactinium too high and the empty ones too low, so the real gap may be much wider than r²SCAN's.", "With spin–orbit coupling a gap in r²SCAN is usually too narrow, so it needn't be nearer the real one than the gap without.", "r²SCAN can choose the wrong magnetic order, or give one to a crystal that really has none."], "caution": "Some of these results are doubtful; see the notes after them.", "values": {"sites": {"Na": {"Vzz_1e21_V_per_m2": 0.25, "asymmetry": 0.35, "Vzz_axis": "at 22° to its shortest bond (to Se)", "isotope": "23Na", "quadrupole_coupling_size_MHz": 0.618, "highest_NQR_line_MHz": 0.315}, "Li1": {"Vzz_1e21_V_per_m2": 0.085, "asymmetry": 0.2, "isotope": "7Li", "quadrupole_coupling_size_MHz": 0.083, "highest_NQR_line_MHz": 0.042}, "Li2": {"Vzz_1e21_V_per_m2": -0.105, "asymmetry": 0.09, "isotope": "7Li", "quadrupole_coupling_size_MHz": 0.102, "highest_NQR_line_MHz": 0.051}, "Pa": {"Vzz_1e21_V_per_m2": null}, "Se1": {"Vzz_1e21_V_per_m2": 0.81, "asymmetry": 0.85}, "Se2": {"Vzz_1e21_V_per_m2": -0.95, "asymmetry": 0.78}, "Se3": {"Vzz_1e21_V_per_m2": -4.26, "asymmetry": 0.17}}}, "structure": {"cell": {"a": 17.386, "b": 4.174, "c": 8.183, "beta": 101.97}, "sites": [["Na", "2a", 0, 0, 0], ["Li", "2c", 0, 0, 0.5], ["Li", "4i", 0.3412, 0, 0.164], ["Pa", "4i", 0.3425, 0, 0.6791], ["Se", "4i", 0.1685, 0, 0.5759], ["Se", "4i", 0.1747, 0, 0.0913], ["Se", "4i", 0.5018, 0, 0.7376]], "relaxed_in": "r²SCAN", "starting_structure": "a calculated one from the Alexandria database"}, "ground_state": {"method": "r²SCAN", "program": "dft", "energy_above_hull_meV_per_atom": 42, "magnetic_order": "antiferromagnetic"}, "notes_on_the_results": {"notes": ["In 10²¹ V/m², Vzz comes out as +9.69 (asymmetry 0.77) at Pa. That isn't given as a value, since the f shell may be partly filled, and this calculation can't be relied on for which of its orbitals are filled.", "Where the asymmetry is near 1, Vzz's sign and axis say little.", "The remaining notes are on the crystal's structure and ground state.", "The ground state's moments on protactinium are the spins alone, without the orbital moments that spin–orbit coupling brings. The real moments on protactinium, and their order, may be quite different, or they may vanish.", "Against the structure on which the magnetic orders were first compared, the lowest one's relaxation strains the crystal by up to 2.9% and shifts atoms by up to 0.05 Å.", "The ground state's band edges weren't searched for again with spin–orbit coupling, so its gap with that may be too wide."]}, "run_times": {"this_property": ["r²SCAN single point with electric field gradients (24 atoms, 75 k-points, spin-polarised): 2.5 min on 16 vCPUs (Intel Xeon)."]}}